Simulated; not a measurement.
{"series": "K on In's site in different crystals", "what_changes": "the host, in order of its band gap", "about": "These values are gathered from the members' own records, and the series may have further members that aren't given here. A pair of members is compared in the methods that have both. The methods disagree on it if two put it in opposite orders, each by more than any stated margin, and it's otherwise too close to tell if one is within that margin. Signs are counted likewise. A percentage is null where the mean size is within the margin. Agreement between methods doesn't show that they're right.", "quantities": [{"quantity": "the donor level, at which it stops being positive, in eV below the conduction-band bottom", "methods_and_checks": ["Each member is one guest atom in a supercell at one k-point, corrected for the cell's size, and usually by a larger cell in r²SCAN, which in narrow gaps has four. With VASP its structures were searched for in PBEsol and relaxed in r²SCAN, with rVV10 where that is named. The hybrids HSE06 and DD-RSH-CAM, in our DFT code, start mainly from those and from each other's, and r²SCAN's levels are set against HSE06's band edges, so the three aren't independent. Spin–orbit coupling is left out. Where an element has several sites, members may be on different ones. A value that isn't settled is left out, and the members' own records have further doubts. On 104 measured levels r²SCAN was 14% of the gap off on average, which passed our mark. It missed on 3d metals on a site and in Ge. On 105 measured levels HSE06 was 13% of the gap off on average, which passed our mark. It missed on 3d metals on a site, on interstitials and in Ge. On 98 measured levels DD-RSH-CAM was 16% of the gap off on average, which passed our mark. It missed on 3d metals on a site, on interstitials, in Ge, on single acceptors, on interstitial hydrogen and on 3d metals. The tests of the method as it's run here weren't blind: the calculation, and our rules for which values count, were refined after results on those cases had been seen, though nothing was fitted to them. In earlier blind tests against measurement, all three passed our mark on hydrogen and missed it on single donors, and r²SCAN passed it on 3d metals and missed it on single acceptors. A level in the gap is never negative, so the tally of signs says nothing here."], "members": [{"member": "InSb (F-43m)", "note": "None is counted, though there may be one, in each method."}, {"member": "InAs (F-43m)", "note": "None is counted, though there may be one, in each method."}, {"member": "In3AlAs4 (P-43m)", "note": "None is counted, though there may be one, in each method."}, {"member": "InP (F-43m)", "note": "None is counted, though there may be one, in each method."}, {"member": "In2O3 (Ia-3)", "note": "It is (+1/−2) in HSE06. It is (+1/−1) in DD-RSH-CAM. It isn't settled in r²SCAN.", "HSE06": 1.4, "DD-RSH-CAM": 1.67}, {"member": "ZnInGaO4 (R3m)", "note": "None is counted, though there may be one, in each method. In HSE06 and DD-RSH-CAM a state came from a start with a further trapped hole, which r²SCAN wasn't given."}, {"member": "InAl3As4 (P-43m)", "r²SCAN": 1.7, "HSE06": 1.71, "DD-RSH-CAM": 1.74}, {"member": "InAlP2 (P-4m2)", "note": "It was also given starting structures that our other runs suggested, which other members may have lacked.", "r²SCAN": 1.75, "HSE06": 1.77, "DD-RSH-CAM": 1.79}, {"member": "InAl3P4 (P-43m)", "r²SCAN": 1.74, "HSE06": 1.83, "DD-RSH-CAM": 1.87}, {"member": "InAl7N8 (Cm)", "note": "None is counted, though there may be one, in r²SCAN. In HSE06 a state came from a start with a further trapped hole, which r²SCAN wasn't given.", "HSE06": 3.37, "DD-RSH-CAM": 3.4}], "agreement": {"margin": 0.05, "all methods": {"on_each_member's_sign": {"agree": 5, "disagree": 0}, "on_each_pair's_order": {"agree": 7, "disagree": 0, "too_close_to_tell": 3}}, "DD-RSH-CAM against HSE06": {"on_each_member's_sign": {"agree": 5, "disagree": 0}, "on_each_pair's_order": {"agree": 9, "disagree": 0, "too_close_to_tell": 1}, "mean_difference": 0.078, "mean_absolute_difference_as_percent_of_the_mean_size": 3.9, "mean_absolute_difference_in_changes_between_members_as_percent_of_their_mean_size": 12.6}, "r²SCAN against HSE06": {"on_each_member's_sign": {"agree": 3, "disagree": 0}, "on_each_pair's_order": {"agree": 0, "disagree": 0, "too_close_to_tell": 3}, "mean_difference": -0.04, "mean_absolute_difference_as_percent_of_the_mean_size": 2.3, "mean_absolute_difference_in_changes_between_members_as_percent_of_their_mean_size": 66.7}}}, {"quantity": "the acceptor level, at which it turns negative, in eV above the valence-band top", "methods_and_checks": ["Each member is one guest atom in a supercell at one k-point, corrected for the cell's size, and usually by a larger cell in r²SCAN, which in narrow gaps has four. With VASP its structures were searched for in PBEsol and relaxed in r²SCAN, with rVV10 where that is named. The hybrids HSE06 and DD-RSH-CAM, in our DFT code, start mainly from those and from each other's, and r²SCAN's levels are set against HSE06's band edges, so the three aren't independent. Spin–orbit coupling is left out. Where an element has several sites, members may be on different ones. A value that isn't settled is left out, and the members' own records have further doubts. On 104 measured levels r²SCAN was 14% of the gap off on average, which passed our mark. It missed on 3d metals on a site and in Ge. On 105 measured levels HSE06 was 13% of the gap off on average, which passed our mark. It missed on 3d metals on a site, on interstitials and in Ge. On 98 measured levels DD-RSH-CAM was 16% of the gap off on average, which passed our mark. It missed on 3d metals on a site, on interstitials, in Ge, on single acceptors, on interstitial hydrogen and on 3d metals. The tests of the method as it's run here weren't blind: the calculation, and our rules for which values count, were refined after results on those cases had been seen, though nothing was fitted to them. In earlier blind tests against measurement, all three passed our mark on hydrogen and missed it on single donors, and r²SCAN passed it on 3d metals and missed it on single acceptors. A level in the gap is never negative, so the tally of signs says nothing here."], "members": [{"member": "InSb (F-43m)", "note": "None is counted, though there may be one, in each method."}, {"member": "InAs (F-43m)", "note": "None is counted, though there may be one, in each method."}, {"member": "In3AlAs4 (P-43m)", "note": "It isn't settled in r²SCAN+rVV10.", "HSE06": 0.57, "DD-RSH-CAM": 0.61}, {"member": "InP (F-43m)", "note": "It isn't settled in r²SCAN+rVV10.", "HSE06": 0.7, "DD-RSH-CAM": 0.8}, {"member": "In2O3 (Ia-3)", "note": "It is (+1/−2) in HSE06. It is (+1/−1) in DD-RSH-CAM. It isn't settled in r²SCAN.", "HSE06": 1.2, "DD-RSH-CAM": 2.01}, {"member": "ZnInGaO4 (R3m)", "note": "It isn't settled in r²SCAN. In HSE06 and DD-RSH-CAM a state came from a start with a further trapped hole, which r²SCAN wasn't given.", "HSE06": 0.76, "DD-RSH-CAM": 2.15}, {"member": "InAl3As4 (P-43m)", "note": "It isn't settled in r²SCAN.", "HSE06": 0.81, "DD-RSH-CAM": 0.9}, {"member": "InAlP2 (P-4m2)", "note": "It was also given starting structures that our other runs suggested, which other members may have lacked.", "r²SCAN": 0.73, "HSE06": 0.74, "DD-RSH-CAM": 0.84}, {"member": "InAl3P4 (P-43m)", "note": "It isn't settled in r²SCAN.", "HSE06": 0.99, "DD-RSH-CAM": 1.1}, {"member": "InAl7N8 (Cm)", "note": "It isn't settled in r²SCAN. In HSE06 a state came from a start with a further trapped hole, which r²SCAN wasn't given.", "HSE06": 1.76, "DD-RSH-CAM": 2.42}], "agreement": {"margin": 0.05, "all methods": {"on_each_member's_sign": {"agree": 8, "disagree": 0}, "on_each_pair's_order": {"agree": 23, "disagree": 2, "too_close_to_tell": 3}}, "DD-RSH-CAM against HSE06": {"on_each_member's_sign": {"agree": 8, "disagree": 0}, "on_each_pair's_order": {"agree": 23, "disagree": 2, "too_close_to_tell": 3}, "mean_difference": 0.412, "mean_absolute_difference_as_percent_of_the_mean_size": 43.8, "mean_absolute_difference_in_changes_between_members_as_percent_of_their_mean_size": 126.7}}}, {"quantity": "formation energy from the elements at 0 K, with the Fermi level in mid-gap, in eV", "methods_and_checks": ["The guest comes from its element at 0 K, and any atom that it replaces returns to its own, so no compound limits their chemical potentials. The Fermi level is in the middle of HSE06's gap, and each method has its own lowest charge there. The elements have r²SCAN's structures and magnetic orders in each method, but for weak moments and moves worth under 0.05 eV, and any change that r²SCAN found in a larger supercell is added in each. Unless it's noted otherwise, the r²SCAN and rev-vdW-DF2 values are VASP's, shifted by our DFT code's difference from it on single points in r²SCAN. The HSE06 value comes from the same code and supercells as its levels, with no dispersion forces. The rev-vdW-DF2 value comes from single points in VASP on r²SCAN's structures and spins, at each charge within 0.5 eV of the lowest in r²SCAN. HSE06's and rev-vdW-DF2's formation energies haven't been checked against measurements."], "members": [{"member": "InSb (F-43m)", "r²SCAN+rVV10": 1.65, "HSE06": 2.1, "rev-vdW-DF2": 1.1}, {"member": "InAs (F-43m)", "r²SCAN+rVV10": 2.35, "HSE06": 2.75, "rev-vdW-DF2": 1.69}, {"member": "In3AlAs4 (P-43m)", "note": "The charge in mid-gap is −1 in r²SCAN+rVV10, 0 in HSE06.", "r²SCAN+rVV10": 2.59, "HSE06": 2.93}, {"member": "InP (F-43m)", "r²SCAN+rVV10": 2.92, "HSE06": 3.33}, {"member": "In2O3 (Ia-3)", "r²SCAN": 5.42}, {"member": "ZnInGaO4 (R3m)", "note": "In HSE06 and DD-RSH-CAM a state came from a start with a further trapped hole, which r²SCAN wasn't given.", "r²SCAN": 4.71, "HSE06": 4.73, "rev-vdW-DF2": 4.36}, {"member": "InAl3As4 (P-43m)", "r²SCAN": 2.91, "HSE06": 3.19}, {"member": "InAlP2 (P-4m2)", "note": "It was also given starting structures that our other runs suggested, which other members may have lacked.", "r²SCAN": 3.12, "HSE06": 3.29, "rev-vdW-DF2": 2.74}, {"member": "InAl3P4 (P-43m)", "r²SCAN": 3.65, "HSE06": 3.86}, {"member": "InAl7N8 (Cm)", "note": "In HSE06 a state came from a start with a further trapped hole, which r²SCAN wasn't given.", "r²SCAN": 5.43, "HSE06": 5.72}], "agreement": {"margin": 0.1, "all methods": {"on_each_member's_sign": {"agree": 9, "disagree": 0}, "on_each_pair's_order": {"agree": 19, "disagree": 0, "too_close_to_tell": 1}}, "r²SCAN against HSE06": {"on_each_member's_sign": {"agree": 5, "disagree": 0}, "on_each_pair's_order": {"agree": 9, "disagree": 0, "too_close_to_tell": 1}, "mean_difference": -0.194, "mean_absolute_difference_as_percent_of_the_mean_size": 4.7, "mean_absolute_difference_in_changes_between_members_as_percent_of_their_mean_size": 10.0}, "r²SCAN+rVV10 against HSE06": {"on_each_member's_sign": {"agree": 4, "disagree": 0}, "on_each_pair's_order": {"agree": 6, "disagree": 0}, "mean_difference": -0.4, "mean_absolute_difference_as_percent_of_the_mean_size": 14.4, "mean_absolute_difference_in_changes_between_members_as_percent_of_their_mean_size": 8.8}, "rev-vdW-DF2 against HSE06": {"on_each_member's_sign": {"agree": 4, "disagree": 0}, "on_each_pair's_order": {"agree": 6, "disagree": 0}, "mean_difference": -0.745, "mean_absolute_difference_as_percent_of_the_mean_size": 23.2, "mean_absolute_difference_in_changes_between_members_as_percent_of_their_mean_size": 29.9}}}]}